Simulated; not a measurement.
{"formula": "Tl4CdV5O15Cl", "space_group": "P4", "property": "refractive index and optical absorption", "method": {"name": "r²SCAN by independent particles, moved to HSE06's gap, without excitons, local fields, phonons or spin–orbit coupling", "program": "dft", "known_error": "In our tests on 54 crystals with direct gaps over 1.2 eV, it missed the refractive index measured below the gap by 3% on average, while Abbe numbers were about a quarter too high, and absorption near the edge was often only half the measured."}, "notes": ["If p, d or f levels of Tl form a band edge, spin–orbit coupling mixes them, which can brighten a weak or forbidden transition, though not one that parity forbids, and can shrink the spread between polarisations.", "The onsets share the error of HSE06's gap. In our tests on 25 oxides of early transition metals to which it gave 2 to 4 eV, HSE06 missed the measured gap, mostly an edge of absorption, by 0.4 eV on average, and was usually too wide.", "In our tests on five halides of Tl or Pb, HSE06's gap with the coupling was 0.4 to 1.0 eV narrower than the measured one.", "The remaining notes are on the crystal's structure and ground state.", "In our tests on thirteen oxides of pentavalent V, the gap in r²SCAN was from 13% narrower than the measured one to 30% wider, and more often wider."], "values": {"refractive_index_at_long_wavelengths": 2.08, "electronic_permittivity": 4.32, "refractive_index_at_589_nm": 2.16, "refractive_index_at_589_nm_by_polarisation": {"across c": 2.15, "along c": 2.18}, "birefringence_at_long_wavelengths": 0.043, "birefringence_at_589_nm": 0.029, "abbe_number": 16, "onset_of_direct_absorption_at_1_per_μm_eV": 3.13, "onset_above_band_gap_eV": 0.23, "onset_of_direct_absorption_at_10_per_μm_eV": 3.81, "direct_absorption_at_589_nm_per_μm": 0, "efficiency_of_an_ideal_solar_cell_0.5_μm_thick_by_direct_absorption_percent": 3.6}, "structure": {"cell": {"a": 9.127, "c": 5.489}, "sites": [["Tl", "4d", 0.163, 0.3167, 0], ["Cd", "1a", 0, 0, 0.5828], ["V", "1b", 0.5, 0.5, 0.541], ["V", "4d", 0.1431, 0.6199, 0.5216], ["O", "1b", 0.5, 0.5, 0.2533], ["O", "2c", 0, 0.5, 0.6265], ["O", "4d", 0.1168, 0.7874, 0.6409], ["O", "4d", 0.1425, 0.6278, 0.224], ["O", "4d", 0.3092, 0.5516, 0.6317], ["Cl", "1a", 0, 0, 0.1105]], "relaxed_in": "r²SCAN", "starting_structure": "a measured one from the Crystallography Open Database"}, "ground_state": {"method": "r²SCAN", "program": "dft", "energy_above_hull_meV_per_atom": 0, "magnetic_order": "none"}, "notes_on_the_results": {"notes": ["Every transition is moved up by 0.89 eV, which makes the least direct gap 2.91 eV, as in HSE06. That is also its band gap, to within 0.02 eV.", "The transition across r²SCAN's least direct gap, at Γ, is weak: its Kane energy 2|p|²/m is 0.04 eV, as a mean over polarisations (0.06 across c and 0.00 along c). That is summed over the 2 transitions within about 0.03 eV of the lowest. The first transition at that point whose mean Kane energy is 1 eV or more lies 2.10 eV higher.", "Some polarisation reaches 1 per μm at 3.03 eV, and at 3.14 eV all of them do, a spread of 0.11 eV. By axis, it is first reached at 3.14 eV across c and 3.03 eV along c.", "Up to 10 eV, the mean ε₂, smoothed by 0.1 eV, has peaks of 1.7 at 3.9 eV, 4.7 at 5.6 eV and 6.6 at 7.7 eV.", "Sunlight (AM1.5G) offers 2.5 mA/cm² above the band gap of 2.90 eV, of which a film 500 nm thick on a mirror, with no reflection at its front, absorbs 1.5. With only the radiative loss of a perfect absorber with that gap, a film's efficiency would be 3.6%."]}, "run_times": {"this_property": ["HSE06 single point with band energies (26 atoms, 45 k-points, bands at 7 k-points): 68 s on 16 vCPUs (AMD EPYC).", "r²SCAN single point with independent-particle optics (26 atoms, 45 k-points, 233 bands, k·p interpolation between the k-points): 1.9 min on 4 vCPUs (AMD EPYC).", "r²SCAN single point with independent-particle optics (26 atoms, 45 k-points, 1 k-point for the optics, 65 empty bands): 62 s on 4 vCPUs (AMD EPYC).", "Together these used 30 vCPU-minutes."]}}